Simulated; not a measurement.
{"formula": "CsMoSbO6", "space_group": "Ima2", "property": "Mössbauer parameters", "of": {"nucleus": "121Sb"}, "method": {"name": "r²SCAN", "program": "dft", "known_error": "In our tests its isomer shifts missed 16 measured ones by 0.5 mm/s on average, and its quadrupole couplings missed 83 measured ones of various elements, three of them Sb's, by 10% in the median."}, "notes": ["The parameters are for atoms at rest. Velocities are for the γ ray of 37.13 keV. The coupling is eQVzz, for the ground level's tabulated quadrupole moment Q of −543 mb (Stone, IAEA, INDC(NDS)-0833, 2021).", "The isomer shift is against InSb, from the density at the nucleus by a straight line that is fitted to the measured shifts of 16 sites. In our tests that line put InSb itself at +0.47 mm/s, and not at zero. How well it ranks similar crystals hasn't been tested.", "Spin–orbit coupling is left out, which can move the gradients at and beside Sb. In our tests it moved some heavy elements' by next to nothing, and Bi's in Bi₂Se₃ by over half.", "The remaining notes are on the crystal's structure and ground state.", "The gap in r²SCAN is typically 20 to 30% too narrow, by our tests."], "values": {"sites": {"Sb": {"isomer_shift_mm_per_s": 8.69, "quadrupole_coupling_mm_per_s": 2.85, "Vzz_1e21_V_per_m2": -6.51, "asymmetry": 0.32, "Vzz_axis": "at 18° to its shortest bond (to O)"}}}, "structure": {"cell": {"a": 7.192, "b": 10.185, "c": 7.553}, "sites": [["Cs", "4b", 0.25, 0.1291, 0], ["Mo", "4b", 0.25, 0.7381, 0.2644], ["Sb", "4a", 0, 0, 0.4785], ["O", "4b", 0.25, 0.0745, 0.4772], ["O", "4b", 0.25, 0.6802, 0.481], ["O", "8c", 0.0651, 0.6279, 0.167], ["O", "8c", 0.0649, 0.6307, 0.7937]], "relaxed_in": "r²SCAN", "starting_structure": "a guess, made by putting other elements into another crystal's structure, and relaxing or resizing it with learned potentials"}, "ground_state": {"method": "r²SCAN", "program": "dft", "energy_above_hull_meV_per_atom": 0, "magnetic_order": "none"}, "notes_on_the_results": {"notes": ["By Löwdin's projections, Sb's valence shell holds 0.95 s and 1.73 p electrons, of which the p orbital along the axis of Vzz holds 0.58 electrons, and the two across it 0.57 each on average. These counts move charge from anions to cations, so they compare only between sites with like neighbours, and to about 0.03 electron. In our tests an imbalance of under 0.2 electron followed the gradient poorly. In a few test crystals an s electron was worth about −19 mm/s of shift, and a p electron +1."]}, "run_times": {"this_property": ["r²SCAN single point with electric field gradients (18 atoms, 144 k-points): 20 s on 4 vCPUs (AMD EPYC).", "r²SCAN single point (18 atoms, 144 k-points): 25 s on 4 vCPUs (AMD EPYC).", "Together these used 3.0 vCPU-minutes."]}}